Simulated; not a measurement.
{"formula": "La3Mg2Au3Sn", "space_group": "Amm2", "property": "surface energy and work function", "of": {"face": "(0 1 0)", "terminations": ["half a plane of Mg, with Au at 0.71 Å beneath it as cut", "half a plane of Mg, with LaAuSn at 1.58 Å beneath it as cut"]}, "method": {"name": "r²SCAN on a slab", "program": "dft", "known_error": "In our r²SCAN tests, work functions were 0.2 eV too low on average and up to 0.7 (37 faces of 16 crystals), and five elements' mean surface energies within 21% of measurement; compounds' are untested."}, "notes": ["The surface stress is rough: in our test on one face of a metal, it went from 0.8 to 1.9 N/m with the mesh and the thickness.", "The cut leaves half of one plane on each side, and a face that ends in a whole plane can have very different values.", "The slab's two sides differ, so its energy and stress are their means, and any pair of numbers is in the order of the terminations.", "The slab is bare and stoichiometric. A learned potential (PET-OMat) chose its cut and starting positions, from which r²SCAN relaxed it, with its middle held. A reconstruction may have been missed, and no other thickness was tried.", "The values leave out spin–orbit coupling."], "structure": {"cell": {"a": 4.36, "b": 13.253, "c": 7.892}, "sites": [["La", "2a", 0, 0, 0], ["La", "4d", 0, 0.2023, 0.3694], ["Mg", "4e", 0.5, 0.119, 0.6966], ["Au", "2a", 0, 0, 0.6049], ["Au", "4e", 0.5, 0.1722, 0.0642], ["Sn", "2b", 0.5, 0, 0.3395]], "relaxed_in": "r²SCAN", "starting_structure": "a guess, made by putting other elements into another crystal's structure, and relaxing or resizing it with learned potentials", "slab": {"atoms": 36, "thickness_A": 13.3, "surface_cell": {"a": 4.36, "b": 15.78, "gamma": 90.0}}}, "values": {"mean_surface_energy_J_per_m2": 1.04, "work_function_eV": [3.38, 3.41], "mean_tensile_surface_stress_averaged_over_directions_N_per_m": 1.1, "outer_atoms_move_out_from_slab_middle_A": [{"Mg": 0.05}, {"Mg": -0.12}]}, "ground_state": {"method": "r²SCAN", "program": "dft", "energy_above_hull_meV_per_atom": 0, "magnetic_order": "none"}, "notes_on_the_results": {"notes": ["The cut breaks 8.7 La–Au (3.20 to 3.26 Å), 8.7 La–Mg (3.50 to 3.60 Å), 5.8 La–Sn (3.46 Å), 5.8 Mg–Au (2.79 to 2.99 Å), 2.9 Au–Sn (3.15 Å), 2.9 La–La (3.96 Å), 1.5 Mg–Mg (3.15 Å) and 1.5 Mg–Sn (3.23 Å) bonds per nm², for the two new faces together.", "Another cut of this face gives 1.01 J/m², as the mean of its two sides."]}, "run_times": {"this_property": ["The learned potential PET-OMat, first guess at the structure, which DFT may not use (9 atoms): 14 s on 4 vCPUs (AMD EPYC).", "The learned potential PET-OMat, screening and relaxations of candidate slabs, 4 runs (at most 112 atoms): from 38 s (1 face) to 2.9 min (12 faces) on 16 vCPUs, summing to 5.5 min.", "r²SCAN relaxation in a fixed cell, 6 runs (cell with vacuum): from 24 s (18 atoms, 45 k-points, 5 steps) to 82 s (36 atoms, 27 k-points, 5 steps) on 16 vCPUs (AMD EPYC), summing to 5.0 min.", "r²SCAN single point, 11 runs: from 25 s (9 atoms, 1,105 k-points) to 3.6 min (36 atoms, 52 k-points, cell with vacuum) on 16 vCPUs, summing to 15 min.", "Together these used 6.9 vCPU-hours.", "These runs were for 6 cuts of its faces together."]}}